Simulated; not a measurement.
{"formula": "Rb2K2RhO4", "space_group": "C2/m", "property": "orbital make-up of the electronic states", "method": {"name": "r²SCAN, with Löwdin's projections of the states", "program": "our DFT code", "known_error": "In our tests on 61 crystals, our DFT code and VASP agreed within 0.05 eV on a centre and 1 point on a share nine times in ten, but another choice of orbitals often changes a share by 10 to 60% of itself, and typically moves a centre by 0.1 eV, or by 0.3 for an early metal's d and 0.7 for a metal's p."}, "notes": ["Our DFT code projects the states on free atoms' orbitals, made orthogonal by Löwdin's method, and our own script averages over energy, so counts and shares are approximate.", "A shell's centre is the mean energy of the middle 80% of its filled states, over all its element's atoms, and its marks are the means around their 10% and 90% points. Its count includes its share of the bonds, so a formally empty shell has one too.", "What a shell has below the lowest energy that is counted, as in the 2s bands of N, O and F, is left out, so its count can be short.", "Energies are from the valence-band top, and states are counted down to −12 eV, or −17 for Rb 4p and K 3p. A shell may have gaps between its marks, so its centre is a mean and needn't be a level. Weight in a distant band can pull a mark far out, and the centre too.", "The shares of the highest filled and the lowest empty state are means over any states that are degenerate with them. Those within 0.3 eV can differ, since a flatter band nearby can outweigh that state.", "The rest of the states lies in shells that aren't named, such as most elements' outer s, or in no orbital, as between the atoms. Most metals' empty p shells aren't projected on, so their neighbours' counts and shares take in part of that weight.", "These states are calculated without spin–orbit coupling, which would split Rb 4p.", "The remaining notes are on the crystal's structure and ground state.", "r²SCAN can choose the wrong magnetic order, or give one to a crystal that really has none."], "caution": "The crystal's structure or ground state is in some doubt; see the notes after the results.", "values": {"filled_shells": {"Rb 4p": {"electrons_per_atom": 5.9, "centre_eV": -10.76, "lower_mark_eV": -11.2, "upper_mark_eV": -10.4}, "K 3p": {"electrons_per_atom": 5.9, "centre_eV": -13.16, "lower_mark_eV": -13.4, "upper_mark_eV": -12.8}, "Rh 4d": {"electrons_per_atom": 7.0, "centre_eV": -3.3, "lower_mark_eV": -5.1, "upper_mark_eV": -0.5}, "O 2p": {"electrons_per_atom": 5.1, "centre_eV": -1.97, "lower_mark_eV": -4.5, "upper_mark_eV": -0.5}}, "shares_within_0.3_eV_of_the_valence_band_top_percent": {"O 2p": 76, "Rh 4d": 20, "the rest": 4}, "shares_within_0.3_eV_of_the_conduction_band_bottom_percent": {"Rh 4d": 48, "O 2p": 46, "the rest": 6}, "shares_of_the_highest_filled_state_percent": {"O 2p": 60, "Rh 4d": 35, "the rest": 5}, "shares_of_the_lowest_empty_state_percent": {"Rh 4d": 48, "O 2p": 44, "the rest": 9}}, "structure": {"cell": {"a": 9.072, "b": 6.382, "c": 6.383, "beta": 103.23}, "sites": [["Rb", "4i", 0.1898, 0, 0.5879], ["K", "4i", 0.3726, 0, 0.1241], ["Rh", "2a", 0, 0, 0], ["O", "8j", 0.1008, 0.2114, 0.1928]], "relaxed_in": "r²SCAN", "starting_structure": "a calculated one, made by putting other elements into a structure from the Materials Project or the Crystallography Open Database and relaxing it with the learned potential PET-OMat"}, "ground_state": {"method": "r²SCAN", "program": "our DFT code", "energy_above_hull_meV_per_atom": 0, "magnetic_order": "antiferromagnetic"}, "notes_on_the_results": {"notes": ["The highest energy at which Rb 4p holds most of the states is −10.32 eV, and the next band begins 5.00 eV above that. The highest energy at which K 3p holds most of the states is −12.77 eV, and the next band begins 1.50 eV above that.", "The remaining notes are on the crystal's structure and ground state.", "Without a U, the gap in r²SCAN of a compound with moments on an open d shell can be several times too narrow.", "The ground state leaves out spin–orbit coupling, which is strong on Rh, and can change or remove the moments, and with them the order and any gap."]}, "run_times": {"this_property": ["Our DFT code, r²SCAN single point with density of states (18 atoms, 60 k-points, 594-point k-mesh for the density of states, spin-polarised): 3.5 min on 16 vCPUs (Intel Xeon)."]}}